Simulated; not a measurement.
{"film": "amorphous ZrSiO₄", "guest": "Rb", "charge": "+1", "method": "Plane-wave PAW DFT in our DFT code, at Γ, in fixed periodic cells with one added atom of the guest. Many starts were proposed by a learned potential, and r²SCAN found every structure here, with a cutoff of 330 eV, coarse grids and a held total spin. Energies are single points at those structures, with a free spin and the program's search for lower electronic states, in r²SCAN, r²SCAN+rVV10 and PBEsol at 570 eV, and in HSE06 and DD-PBE0 at 510 eV. (The cutoffs are smooth, and the program's warnings quote their upper ends, 10% higher.) Another method may prefer another site, spin or path than r²SCAN's. DD-PBE0 is PBE0 with 1/ε∞ of exact exchange, here 0.3. A full shell with a wide gap was tested for a magnetic state only in r²SCAN. There is no spin–orbit coupling, and no thermal or zero-point term. A cell's highest filled and lowest empty Kohn–Sham levels are given where they lie at the guest, shifted for its images, which can put them outside the gap.", "cells": "The film is modelled by 6 periodic cells, with no surface, which were chosen from 8 for a low energy, a wide gap and few dangling bonds. First the learned potential PET-MAD-S 1.6 quenched them from the melt at a median rate of about 70 K/ps, with springs to keep hot anions from pairing. r²SCAN, in an earlier build of our DFT code, then aged each by keeping whichever of over 100 local disturbances lowered it, and r²SCAN+rVV10 relaxed it to zero stress. This record uses 2 of them.", "check_against_measurements": "This film and charge haven't been checked. In the method's main check, which it missed, singly charged ions' barriers in SiO₂ and As₂Se₃ were about a quarter too low. Six looser comparisons were from 56% too low to 31% too high, and four disputed or doubtful measurements were missed by factors of 2 to 9.", "known_errors": "Cells' barriers scatter by a median 21% of their mean. A missed chain leaves a barrier too high, and a missed site too low. Searched twice as hard from another seed, 11 barriers under 2.8 eV moved by a mean of 7% (37% at worst). Higher ones are usually too high: 11 moved by a mean of 12% (39% at worst), mostly downwards. The RPA, at r²SCAN's structures, differed from 113 full shells' barriers by a mean of 4%, and VASP's r²SCAN from 14 barriers by 1%. In cells four times as large, 9 barriers at charge +1 moved by a mean of 1.4%, and 3 other saddles weren't found again. Real films have rarer and deeper traps, and other defects, than a few small cells do.", "film_alone": {"atoms_in_a_cell": {"O": 72, "Si": 18, "Zr": 18}, "density_g_per_cm3": 3.84, "r²SCAN_permittivity_at_Γ_as_a_median_of_three_cells": {"static": 10.43, "optical": 3.29}, "gap_at_Γ_eV": {"r²SCAN": 4.34, "r²SCAN+rVV10": 4.32, "PBEsol": 3.81, "HSE06": 5.51, "DD-PBE0": 6.78}}, "definitions": "A cell's barrier is the highest top on the lowest chain of hops found that takes the guest from its lowest site to a site at least 10 Å away, and counts from the lowest site. The search, in r²SCAN, pulled the guest from the low sites in many directions, ran elastic bands between some of them, converged the saddles that mattered, and relaxed to both sides of each. The other methods were run only at the first site and r²SCAN's one or two highest tops, so they can miss their own highest. It's that atom's own barrier, with no field and no other defect. The charge is the whole cell's, and the barrier has no correction for its images. The film's strain energy is that of its atoms as they stand, with the guest taken away, over the untouched film. Its lasting change compares the last site with the first, each emptied and relaxed. Two of the film's atoms count as bonded up to 0.33 Å over their covalent radii's sum, unless both are Si, Ge, B or P and they share two or more N, O or C neighbours. A bond is listed as broken or made only if their distance also changes by over 0.5 Å, and a metal's contacts with metals, Si or Ge aren't listed.", "this_charge's_mean_energy_over_the_stablest_at_mid-gap_eV": {"r²SCAN": 0.0, "HSE06": 0.0}, "mean_barrier_eV": {"r²SCAN": 3.52, "r²SCAN+rVV10": 3.51, "PBEsol": 3.15, "HSE06": 3.41, "DD-PBE0": 3.39}, "methods_spread_percent_of_r²SCAN's": 11, "methods_agree_on_the_cells'_order": true, "rates": {"about": "log₁₀ of the rate a second of such a move, from each method's mean barrier, with an assumed prefactor of 10¹³ a second, no field, and the film and the charge unchanged. An error of 0.2 eV is 1.5 powers of ten at 400 °C.", "100 °C": {"r²SCAN": -34.5, "r²SCAN+rVV10": -34.4, "PBEsol": -29.5, "HSE06": -33.1, "DD-PBE0": -32.8, "r²SCAN's_slowest_and_fastest_cells": [-36.3, -32.8]}, "400 °C": {"r²SCAN": -13.4, "r²SCAN+rVV10": -13.3, "PBEsol": -10.6, "HSE06": -12.5, "DD-PBE0": -12.4, "r²SCAN's_slowest_and_fastest_cells": [-14.3, -12.4]}}, "by_cell": {"cell 1": {"search": "6 paths that a learned potential proposed, 202 pulls and 5 bands met 34 sites and 12 converged saddles, in 8,686 force calls, of which the last 4,955 gained little or nothing.", "barrier_eV": {"r²SCAN": 3.39, "r²SCAN+rVV10": 3.41, "PBEsol": 3.07, "HSE06": 3.23, "DD-PBE0": 3.2}, "r²SCAN": {"lowest_site": {"film's_bonds_changed": {"broken": {"Zr–O": 1}, "made": {"Zr–O": 2}}, "neighbours_Å": "O 2.63, O 2.64, O 2.86, O 2.92, O 3.05, O 3.13, O 3.32, O 3.35, O 3.35", "guest's_Bader_charge_e": 0.88, "cell's_moment_μB": 0, "film's_strain_energy_eV": 0.33, "atoms_within_3.6_Å_of_the_guest_xyz": "O -1.86 1.60 0.95; O 0.90 -1.80 -1.70; O 1.68 1.14 -2.02; O 1.94 -0.39 2.15; O -0.03 1.25 2.78; O -2.89 0.22 -1.19; Si 0.72 -0.16 3.19; O 0.46 -3.27 0.32; O -0.35 -1.35 3.04; O -2.10 -2.54 0.64; Si -1.45 1.91 2.47; Si 1.59 -2.97 -0.82"}, "highest_top": {"distance_from_the_lowest_site_Å": 3.3, "film's_bonds_changed_since_then": {"broken": {"Zr–O": 4}, "made": {"Zr–O": 3}}, "neighbours_Å": "O 2.59, O 2.60, O 2.62, O 2.68, O 2.71, O 2.74, Zr 2.96", "guest's_Bader_charge_e": 0.83, "cell's_moment_μB": 0, "film's_strain_energy_eV": 1.8, "atoms_within_3.6_Å_of_the_guest_xyz": "O 0.52 -0.66 2.45; O 0.92 -2.39 0.48; O -0.12 1.00 -2.42; O 2.62 0.37 -0.41; O -0.80 2.59 -0.12; O -2.56 0.72 -0.67; Zr -2.20 1.41 1.38; Si 1.37 -1.91 1.96; Zr 2.08 0.56 -2.38; O -2.08 -1.39 -2.44; Zr -1.61 2.47 -2.00; O 2.87 -1.31 1.71"}, "hops": [{"top_eV": 3.39, "neighbours_at_the_top_Å": "O 2.59, O 2.60, O 2.62, O 2.68, O 2.71, O 2.74, Zr 2.96", "next_site_eV": 1.81, "neighbours_there_Å": "O 2.53, O 2.60, O 2.70, O 2.70, O 2.71, O 3.02, O 3.11, O 3.15, O 3.24, O 3.27", "guest_moves_Å": 5.8, "film's_largest_move_Å": 0.8, "lesser_sites_passed": 2}, {"top_eV": 2.6, "neighbours_at_the_top_Å": "O 2.49, O 2.54, O 2.58, O 2.69, O 2.69, O 3.09, O 3.22", "next_site_eV": 0.56, "neighbours_there_Å": "O 2.67, O 2.79, O 2.79, O 2.86, O 2.94, O 3.03, O 3.24, O 3.25, O 3.35, O 3.37", "guest_moves_Å": 5.5, "film's_largest_move_Å": 0.6, "lesser_sites_passed": 1}, {"top_eV": 2.61, "neighbours_at_the_top_Å": "O 2.58, O 2.58, O 2.61, O 2.67, O 3.04, O 3.19, O 3.40", "next_site_eV": 0.2, "neighbours_there_Å": "O 2.63, O 2.70, O 2.82, O 2.94, O 3.03, O 3.21, O 3.21, O 3.29", "guest_moves_Å": 4.7, "film's_largest_move_Å": 0.7}], "film's_bonds_changed_at_the_end": {"broken": {"Zr–O": 4}, "made": {"Zr–O": 2}}, "lasting_change_in_the_film_eV": 0.15}}, "cell 2": {"search": "19 paths that a learned potential proposed, 228 pulls and 8 bands met 75 sites and 44 converged saddles, in 9,911 force calls, of which the last 4,729 gained little or nothing.", "barrier_eV": {"r²SCAN": 3.65, "r²SCAN+rVV10": 3.61, "PBEsol": 3.23, "HSE06": 3.59, "DD-PBE0": 3.59}, "r²SCAN": {"lowest_site": {"film's_bonds_changed": "none", "neighbours_Å": "O 2.78, O 2.81, O 2.96, O 3.00, O 3.05, O 3.11, O 3.34", "guest's_Bader_charge_e": 0.9, "cell's_moment_μB": 0, "film's_strain_energy_eV": 0.27, "atoms_within_3.6_Å_of_the_guest_xyz": "O -1.44 0.61 -2.30; O -0.65 2.48 1.16; O 0.97 1.73 -2.20; O 1.84 -2.33 0.38; O -2.55 0.35 1.64; O 2.17 2.15 0.58; O 1.22 -1.28 2.84; Si 1.17 -2.57 1.85; Si -0.38 1.62 -3.02; O -0.32 -3.07 1.59; O -0.33 1.06 3.35"}, "highest_top": {"distance_from_the_lowest_site_Å": 7.0, "film's_bonds_changed_since_then": {"broken": {"Zr–O": 5}, "made": {"Zr–O": 3}}, "neighbours_Å": "O 2.44, O 2.54, O 2.63, O 2.69, O 2.81, O 2.94, O 2.99, O 3.31", "guest's_Bader_charge_e": 0.85, "cell's_moment_μB": 0, "film's_strain_energy_eV": 2.31, "atoms_within_3.6_Å_of_the_guest_xyz": "O 0.54 0.03 -2.38; O -2.29 1.01 0.45; O 1.22 -0.41 2.30; O 1.07 -2.39 -0.64; O 1.45 2.07 1.24; Si 0.96 1.15 2.50; O -0.70 1.32 2.53; O -1.18 -1.76 -2.10; Si -2.19 0.79 2.03; Si -0.85 -0.42 -2.98; Si -0.19 -2.91 -1.46; O -0.58 -2.43 2.16; O -2.02 0.65 -2.61; Zr 2.93 -1.73 -0.08; O 2.93 -0.52 -1.78"}, "hops": [{"top_eV": 2.15, "neighbours_at_the_top_Å": "O 2.87, O 2.90, O 2.99, O 3.00, O 3.12, O 3.15, O 3.24, O 3.32, O 3.40, O 3.41", "next_site_eV": 0.54, "neighbours_there_Å": "O 2.73, O 2.79, O 2.81, O 2.91, O 2.99, O 3.11, O 3.22, O 3.32, O 3.38", "guest_moves_Å": 4.5, "film's_largest_move_Å": 1.9, "lesser_sites_passed": 3}, {"top_eV": 3.65, "neighbours_at_the_top_Å": "O 2.44, O 2.54, O 2.63, O 2.69, O 2.81, O 2.94, O 2.99, O 3.31", "next_site_eV": 0.83, "neighbours_there_Å": "O 2.60, O 2.69, O 2.72, O 2.77, O 2.82, O 2.88", "guest_moves_Å": 6.2, "film's_largest_move_Å": 0.5}, {"top_eV": 1.12, "neighbours_at_the_top_Å": "O 2.52, O 2.53, O 2.69, O 2.93, O 3.32, O 3.32", "next_site_eV": 0.22, "neighbours_there_Å": "O 2.68, O 2.69, O 2.88, O 3.06, O 3.20, O 3.27", "guest_moves_Å": 3.2, "film's_largest_move_Å": 0.4}], "film's_bonds_changed_at_the_end": {"broken": {"Zr–O": 4}, "made": {"Zr–O": 3}}, "lasting_change_in_the_film_eV": 0.08}}}, "run_times": ["further relaxations at one charge, in r²SCAN at the searches' cutoff, in our DFT code, 2 runs (109 atoms): 46 to 56 s each on one H100.", "a stretch of the search for hops, in r²SCAN at the searches' cutoff, in our DFT code, 4 runs (109 atoms): 290 to 561 s each on one H100.", "searches for saddles and their ends with a learned potential, and not DFT, 4 runs (109 atoms): 154 to 464 s each on one shared H100.", "saddles from proposed paths, in r²SCAN at the searches' cutoff, in our DFT code, 2 runs (109 atoms): 53 to 228 s each on one H100.", "single points in r²SCAN, with the search for lower states, in our DFT code, 6 runs (108 to 109 atoms): 75 to 615 s each on 8 vCPUs (AMD EPYC 9755).", "single points in r²SCAN, then r²SCAN+rVV10, then PBEsol, with the search for lower states, in our DFT code, 4 runs (109 atoms): 146 to 201 s each on 8 vCPUs (AMD EPYC 9755).", "single points in HSE06, then DD-PBE0, with the search for lower states, in our DFT code, 4 runs (109 atoms): 18 to 33 s each on one H100.", "relaxations of the film with the guest taken out, in r²SCAN at the searches' cutoff, in our DFT code, 2 runs (108 atoms): 146 to 288 s each on 4 vCPUs (AMD EPYC 9755)."]}